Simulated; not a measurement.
{"formula": "K2FeO4", "space_group": "Pnma", "property": "altermagnetism and spin splitting", "method": {"name": "r²SCAN+U (U = 2.5 eV on Fe)", "program": "dft", "known_error": "Its classing of a given order agreed with a second analysis for all 137 antiferromagnets in our tests, so it is as sure as the calculated order and structure."}, "notes": ["These values belong to the calculated collinear order, which may well not be the real one, and another order would have others.", "The remaining notes are on the crystal's structure and ground state.", "In our tests on oxides, the gap in r²SCAN with a U missed measured ones by 0.5 eV on average, and was about as often too wide as too narrow.", "r²SCAN+U can choose the wrong magnetic order, or give one to a crystal that really has none."], "caution": "The crystal's structure or ground state is in some doubt; see the notes after the results.", "structure": {"cell": {"a": 7.648, "b": 5.789, "c": 10.263}, "sites": [["K", "4c", 0.0168, 0.25, 0.1952], ["K", "4c", 0.3387, 0.25, 0.9107], ["Fe", "4c", 0.2691, 0.25, 0.5774], ["O", "4c", 0.2031, 0.25, 0.4248], ["O", "4c", 0.4824, 0.25, 0.5866], ["O", "8d", 0.1896, 0.019, 0.6486]], "relaxed_in": "r²SCAN+U (U = 2.5 eV on Fe)", "starting_structure": "a calculated one from the Materials Project"}, "values": {"is_altermagnet": false, "largest_spin_moment_within_a_sphere_μB": 1.42, "best_other_order_less_best_altermagnet_meV_per_magnetic_atom": -0.9}, "ground_state": {"method": "r²SCAN+U", "program": "dft", "energy_above_hull_meV_per_atom": 73, "magnetic_order": "antiferromagnetic", "kind_of_order_is_decided_in_this_method": false}, "notes_on_the_results": {"notes": ["In the calculated order, spins are opposed in all of the Fe–Fe pairs at 4.83 Å and in all at 5.21 Å. The real crystal's pattern can be another.", "It isn't an altermagnet, since an inversion takes one spin's atoms to the other's, which makes the two spins' bands the same at every k-point. Of the orders that were searched, the best altermagnet lies 0.9 meV per Fe higher. That compares the best order of each sort on the structure and k-points of the search's rougher runs, and so leaves out what each gains by relaxing.", "The remaining notes are on the crystal's structure and ground state.", "The magnetic order is undecided, since the lowest states are too close to rank with confidence.", "The gap depends on the order: in r²SCAN+U and on the same k-points, another state, with a net moment of 1.0 μB per formula unit, has a gap that is 0.14 eV narrower."]}}